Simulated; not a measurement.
{"step": "SiHF3* → SiF3* + H*", "face": "Ir(111)", "about": "Part of a network of reactions for the thermal atomic layer deposition of Ir on itself. The slab was cut from the crystal at rev-vdW-DF2's lattice (a = 3.859 Å), and is 11.1 Å thick, with its lowest 67% of atoms held. In rev-vdW-DF2's tests of this slab with Cl, CO and an adatom, a finer k-mesh than the energies' moved an energy of adsorption by up to 0.02 eV (1.0%), a wider cell (where the site was the same) by 0.05 eV (2.3%), and more held layers by 0.06 eV (2.9%), where the percentages are of those energies' mean size.", "method": "Plane-wave PAW DFT in our DFT code. rev-vdW-DF2 made the structures and vibrations, from starts that learned potentials proposed, and r²SCAN+rVV10, optB88-vdW and RPBE are single points on those structures. optB88-vdW is close kin to rev-vdW-DF2, so their agreement shows little, and RPBE has no dispersion, so it binds large fragments too weakly. A star marks what is adsorbed. Each fragment is alone in its cell on a clean face, where a film that grows is crowded and rough. Energies are electronic, with no zero-point energy unless they say so. The slab is Ir96, with its lowest 64 atoms held, in a cell of 1.03 nm² by 30 Å, with a dipole correction. Its k-mesh is 2×2 shifted for structures and 3×3 shifted for energies, which are extrapolated from a Gaussian smearing of 0.2 eV. Each energy had a search for lower electronic states. rev-vdW-DF2's also tested for a magnet, and the other methods have spin only where it found one. Wavenumbers are with the slab held still, so by the reduced mass the stretch of a bond to one of its atoms is too low, by up to about half where that atom is much the lighter. Reactants and products are each at their lowest found, and apart, from runs that aren't among those timed here. For a metal complex that any cycle doses, a whole silane, H2, O2, O3 and N2O, that is only among the forms in which it lands from the gas. Free molecules and solids were relaxed in rev-vdW-DF2 too, in cells and meshes of their own, and each method has one cutoff for them and the slab. Atoms count as bonded within 1.22 times the sum of their covalent radii plus 0.1 Å, and hollows of different stacking aren't told apart.", "search": "The learned potential PET-MAD began 18 scans and 40 guesses with the bonds half made, and refined the lowest. DFT tried 1 of the lowest paths, and a lower one may exist. Moves between sites and conformers are taken to be faster than the step. One calculator jumped between all these structures, which is the likely cause of any warning on its trajectory's energy.", "known_errors": ["Against 15 barriers of small molecules on Ru, Rh, Ir and NiAl, derived from measurements (three are those of functionals that match molecular beams, one of them RPBE), the mean absolute error was 0.41 eV (46% of the mean size) in rev-vdW-DF2, 0.50 (55%) in r²SCAN+rVV10, 0.35 (39%) in optB88-vdW and 0.16 (18%) in RPBE. On average rev-vdW-DF2 put the 7 from the gas 0.56 eV (77%) too low, the 5 splittings on the surface 0.29 eV (31%) too low and the 3 recombinations 0.28 eV (22%) too high. In rev-vdW-DF2, 29 differences between them of over 0.2 eV (0.87 on average) were 58% off, and 86% had the right sign. So rev-vdW-DF2 missed our pass mark (0.2 eV and 25%, with differences under 50% off and 85% right in sign). RPBE met it. Trends between faces are barely tested. No measured case had a halogen, a precursor or a large ligand, or was on Mo or a silicide.", "A random 162 steps were searched again on PET-MAD alone, about three times as hard and from another seed. In rev-vdW-DF2 its top was over 0.1 eV lower (about 14% of a typical barrier) in 24, and that much higher in 11. Only 10 of the lower ones were converged saddles that lead to the products, and those were at most 0.5 eV lower.", "As a test of the program alone, VASP made r²SCAN+rVV10 single points on the same structures for 1099 steps of smaller fragments without spin. Its barriers differed from our DFT code's by a mean 0.004 eV (0.6% of their mean size), and by at most 0.03."], "outcome": "On the lowest proposed path DFT couldn't converge this step's saddle, so the barrier is only an estimate, which may be too high or too low. The top is no stationary point: DFT relaxed it with its reacting coordinates held where PET-MAD's path was highest, and with springs on any other bond within the adsorbate that was about to part. ", "reaction_energy_eV": {"rev-vdW-DF2": -1.51, "r²SCAN+rVV10": -1.77, "optB88-vdW": -1.44, "RPBE": -1.23, "range": "0.54 eV, 36% of their mean size (0.33 eV without RPBE)", "signs": "agree"}, "in_rev-vdW-DF2": {"apart": {"SiHF3*": "no bond to the slab", "SiF3*": "Si to 1 Ir", "H*": "H to 1 Ir"}, "at_the_top": {"bonds_to_the_slab_Å": "none, and the nearest contact is 3.38 Å", "own_bonds_Å": {"F1–Si2": 1.59, "Si2–H3": 1.46, "Si2–F4": 1.59, "Si2–F5": 1.59}, "bader_charge_e": -0.04, "bader_charges_e": {"F1": -0.85, "Si2": 3.16, "H3": -0.64, "F4": -0.85, "F5": -0.85}, "work_function_eV": {"clean": 5.75, "with_it": 5.2}, "largest_move_of_a_slab_atom_Å": 0.0, "wavenumbers_cm-1": "15 18 19 34 38 42 282 283 391 798 799 808 940 940 2329"}}, "notes": ["SiHF3* is taken as it lands from the gas, with no full bond from its Si to the slab. A form with one may be much lower, and may be the one in which it lands on another face.", "In RPBE the reactant lies above the free molecule at this structure, so that method's rates here mean little."], "doubts": ["Some of these results are doubtful; see the notes after them."], "notes_on_the_results": {"doubts": ["On PET-MAD the molecule broke as it landed in 67 of 112 tries, so it probably also has a faster way to split than this one."]}, "run_times": ["a search for a fragment's poses with the learned potential PET-MAD (101 atoms): 865 s on 16 vCPUs (Intel Xeon).", "a search for a step's saddles with the learned potential PET-MAD (101 atoms): 2,316 s on 16 vCPUs (Intel Xeon).", "rev-vdW-DF2 search for a saddle and its ends in our DFT code, with the learned potential PET-MAD choosing the steps (101 atoms): 2,517 s on 16 vCPUs (AMD EPYC).", "rev-vdW-DF2 relaxation of a slab in our DFT code (96 atoms): 58 s on 16 vCPUs (AMD EPYC).", "rev-vdW-DF2 single point on a slab in our DFT code, with a search for lower electronic states, 3 runs (96 to 101 atoms): 37 to 618 s each on 16 vCPUs (AMD EPYC).", "r²SCAN+rVV10 single point on a slab in our DFT code, with a search for lower electronic states, 2 runs (96 to 101 atoms): 276 to 457 s each on 16 vCPUs (AMD EPYC, Intel Xeon).", "optB88-vdW single point on a slab in our DFT code, with a search for lower electronic states, 2 runs (96 to 101 atoms): 70 to 80 s each on 16 vCPUs (AMD EPYC).", "RPBE single point on a slab in our DFT code, with a search for lower electronic states, 2 runs (96 to 101 atoms): 52 to 62 s each on 16 vCPUs (AMD EPYC).", "rev-vdW-DF2 force constants of an adsorbate by finite differences in our DFT code (101 atoms): 903 s on 16 vCPUs (AMD EPYC)."]}